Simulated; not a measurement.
{"series": "Guests making the same hops into vacancies of amorphous W₆₄B₂₀N₁₆, in which only the guest changes", "guest": "Rh", "host": "amorphous W₆₄B₂₀N₁₆", "what": "One Rh atom on a site of W, hopping into a vacancy of that site's element beside it. A real glass needn't diffuse by vacancies, which can close up, above all when it's warm.", "method": "Plane-wave PAW DFT in our DFT code, in neutral cells at the host's own lattice, with a Gaussian smearing of 0.1 eV and no vibrational terms. r²SCAN relaxed the atoms to about 0.025 eV/Å, and ran climbing-image elastic bands to 0.06, at the one k-point (¼, ¼, ¼) and without the program's default test that a top has only one unstable direction. Its energies are single points with a search for lower electronic states, on a shifted 2×2×2 mesh, with a smooth cutoff centred on 510 eV, and are extrapolated to no smearing. PBEsol and RPBE have the same structures, scaled to the host's volume in that functional, with no relaxation or search of their own, so a very low barrier can come out negative. They start from r²SCAN's state, or for a foreign guest from V to Ni afresh, with a moment on it.", "search": "The learned potential PET-MAD-S 1.6 tried 24 random vacancies, each with up to three of its nearest like atoms. 24 stayed open at both ends of a hop with a barrier, and each took its easiest such hop. r²SCAN ran 12 of them for the host's own atom, and these are among those that it confirmed. So they aren't a fair sample of all its sites, and probably favour that atom over a guest. A guest starts from that atom's band. The potential also relaxed three bowed paths for it, and r²SCAN ran the lowest that went another way, if that was about as low. Other neighbours' hops, and the vacancy's way back round the guest, weren't tried.", "definitions": "The substitution energy is that of exchanging a host atom for the guest, with both elements as reservoirs. It and the binding count from any lower state to which the host relaxed once its atom was put back (host_settled_by_eV). A vacancy's formation energy is against its own element too. The binding is positive where the guest makes the vacancy cheaper to form. The barrier is the path's top over its start. The activation over the host's own atom is the guest's barrier, less that atom's on the same hop and less the binding. An element's reference is its crystal, relaxed in each functional: face-centred cubic Rh; body-centred cubic W. A rate is (kT/h) exp(−barrier/kT), with that prefactor assumed, for a guest that is already at the start. It ignores the hop back, and so is no rate of diffusion. Neighbours lie within 0.45 Å of the sum of the two covalent radii. Charges and volumes are Bader's, and are null where the program warned of unstable basins at or beside the guest, and for Be, whose charges proved erratic. Moments are Hirshfeld's, and in a host that is otherwise no magnet a small one on the cell alone may be an artefact. atoms_near lists those within 3.6 Å of the guest, by their x, y and z from it in Å. band is at the one k-point, and gives each image's distance of the guest from its start in Å, and its energy in eV. Of the other bands, an unfinished one was usually stopped as too high, so its top is no saddle, and one to no well ends under 0.05 eV below its top. band's_warnings are the program's own codes. estimated_change_at_a_relaxed_volume_eV comes from the pressures and the bulk modulus, and isn't included in any value.", "lab_check": "This sort of host hasn't been checked. In metallic glasses, changes between guests in the main method's mean activation over the host's own atom missed those in measured activation energies of diffusion by 105% of their size.", "known_errors": "Sites differ, and one guest's barriers in one host scatter by a median 60% of their mean. A missed path leaves a barrier too high. Twice as many bowed paths from another seed moved 48 barriers by a mean of 0.000 eV (0.0% of their mean size). Going from the one k-point to the mesh moved 1309 barriers of voids and vacancies by a mean of 0.05 eV (5% of their mean size), and a 3×3×3 mesh then moved 16 voids' barriers by a mean of 0.02 eV (1% of their mean size). VASP's r²SCAN, on the same structures, differed from 23 barriers by a mean of 0.005 eV (0.5% of their mean size). The test of a top's order left 13 voids' barriers unchanged, 12 of them in metallic glasses. Three more, in trial cells of nitrides, gave no comparison, as the repeat found a lower start. No larger cell was tried.", "the_host": {"cells": "3 periodic cells with no surface, chosen from four or five for a low energy and no strong Bragg peak, though so small a cell can be partly ordered or demixed. Learned potentials quenched them from the melt (NEP89, under 1 GPa, at about 10 and 200 K/ps; PET-MAD-S 1.6 at about 400 K/ps), with springs to keep hot anions from pairing. The learned PET-MAD-S 1.6 annealed each briefly and kept whichever of 630 or more local disturbances, swaps of unlike atoms among them, lowered it, and r²SCAN relaxed it to about zero stress. Such a glass can still settle further, and a deposited film can be more porous, less pure or crystalline.", "atoms_in_a_cell": {"B": 22, "N": 18, "W": 70}, "in_r²SCAN_without_spin": {"density_g_cm3": 16.06, "one_cell's_rough_bulk_modulus_GPa": 290, "states_at_the_Fermi_level_per_eV_and_atom": 0.43, "mean_Bader_charges_e": {"B": -0.95, "N": -1.54, "W": 0.7}}}, "over_the_hops": {"on_W_sites": {"substitution_energy_eV": {"count": 4, "mean": {"r²SCAN": -0.25, "PBEsol": -0.19, "RPBE": -0.22}, "r²SCAN's_range": [-0.79, 0.08], "r²SCAN's_standard_error": 0.21, "methods'_agreement_beyond_0.05_eV": {"on_each_member's_sign": {"agree": 4, "disagree": 0}, "on_each_pair's_order": {"agree": 5, "disagree": 0, "too_close_to_tell": 1}}}, "binding_to_the_vacancy_eV": {"count": 4, "mean": {"r²SCAN": 0.12, "PBEsol": 0.06, "RPBE": 0.14}, "r²SCAN's_range": [-0.21, 0.38], "r²SCAN's_standard_error": 0.14, "methods'_agreement_beyond_0.05_eV": {"on_each_member's_sign": {"agree": 3, "disagree": 0, "too_close_to_tell": 1}, "on_each_pair's_order": {"agree": 5, "disagree": 0, "too_close_to_tell": 1}}}, "barrier_eV": {"count": 4, "mean": {"r²SCAN": 0.7, "PBEsol": 0.59, "RPBE": 0.59}, "r²SCAN's_range": [0.44, 1.05], "r²SCAN's_standard_error": 0.15, "methods'_agreement_beyond_0.05_eV": {"on_each_member's_sign": {"agree": 4, "disagree": 0}, "on_each_pair's_order": {"agree": 5, "disagree": 0, "too_close_to_tell": 1}}}, "activation_over_the_host's_own_atom_eV": {"count": 4, "mean": {"r²SCAN": -0.3, "PBEsol": -0.21, "RPBE": -0.3}, "r²SCAN's_range": [-0.72, 0.47], "r²SCAN's_standard_error": 0.27, "methods'_agreement_beyond_0.05_eV": {"on_each_member's_sign": {"agree": 4, "disagree": 0}, "on_each_pair's_order": {"agree": 5, "disagree": 0, "too_close_to_tell": 1}}}}}, "hops": [{"hop": 1, "cell": 2, "between_sites_of": "W", "barrier_eV": {"r²SCAN": 1.05, "PBEsol": 0.89, "RPBE": 0.92}, "end_over_start_eV": {"r²SCAN": 0.02, "PBEsol": -0.06, "RPBE": 0.0}, "substitution_energy_eV": {"r²SCAN": -0.36, "PBEsol": -0.27, "RPBE": -0.31}, "binding_to_the_vacancy_eV": {"r²SCAN": 0.31, "PBEsol": 0.26, "RPBE": 0.35}, "activation_over_the_host's_own_atom_eV": {"r²SCAN": -0.27, "PBEsol": -0.08, "RPBE": -0.21}, "barrier_of_the_host's_own_atom_eV": {"r²SCAN": 1.01, "PBEsol": 0.71, "RPBE": 0.78}, "vacancy's_formation_energy_with_no_guest_eV": {"r²SCAN": 1.49, "PBEsol": 1.82, "RPBE": 1.51}, "log10_of_the_hop's_rate_per_s": {"100 °C": {"r²SCAN": -1.3, "PBEsol": 0.8, "RPBE": 0.5, "spread": 2.1}, "400 °C": {"r²SCAN": 5.3, "PBEsol": 6.5, "RPBE": 6.3, "spread": 1.2}}, "in_r²SCAN": {"with_no_vacancy": {"distance_from_the_site_Å": 0.1, "neighbours": {"B": {"count": 2, "shortest_Å": 2.14, "mean_Å": 2.22}, "N": {"count": 1, "shortest_Å": 2.08, "mean_Å": 2.08}, "W": {"count": 9, "shortest_Å": 2.62, "mean_Å": 2.9}}, "charge_e": -0.32, "volume_Å³": 14.9, "moment_μB": 0.0}, "at_the_start": {"neighbours": {"B": {"count": 2, "shortest_Å": 2.15, "mean_Å": 2.17}, "N": {"count": 1, "shortest_Å": 2.12, "mean_Å": 2.12}, "W": {"count": 8, "shortest_Å": 2.73, "mean_Å": 2.9}}, "charge_e": -0.27, "volume_Å³": 16.1, "moment_μB": 0.0, "atoms_near": "N -0.39 -0.78 -1.94; B -1.11 0.10 1.83; B 0.51 2.11 -0.37; W -1.98 1.86 0.26; W -0.61 -2.30 1.40; W -0.24 1.40 -2.37; W 0.11 2.13 1.77; W 1.78 -0.46 -2.09; W -2.03 -1.82 -0.87; N 1.07 -2.83 0.31; N 2.87 -1.07 -0.46; W 0.80 -0.15 3.09; W 2.39 -1.80 1.49; B -3.27 0.17 -1.06; W -3.28 -0.52 1.15"}, "at_the_top": {"neighbours": {"B": {"count": 2, "shortest_Å": 2.1, "mean_Å": 2.31}, "N": {"count": 1, "shortest_Å": 2.2, "mean_Å": 2.2}, "W": {"count": 10, "shortest_Å": 2.61, "mean_Å": 3.1}}, "charge_e": -0.12, "volume_Å³": 16.3, "moment_μB": 0.0, "atoms_near": "B -0.80 1.80 -0.72; N 1.56 -1.37 -0.72; B -2.13 -0.28 1.34; W -1.10 1.85 1.48; W 0.60 -0.92 -2.48; B 2.04 1.55 -1.27; W 1.27 -2.26 1.23; W -0.35 -0.52 2.81; B 1.92 -0.38 2.12; W -1.37 0.89 -2.63; N -1.68 -1.28 -2.37; N -0.04 -3.25 -0.05; W -1.68 -2.63 1.02; W 0.99 3.14 0.01; W 1.26 1.88 2.48; W -3.09 1.45 -0.12; W 3.19 -0.27 -1.32; B -0.34 2.83 -2.00"}, "moving_most_across_the_top": "the guest", "at_the_end": {"neighbours": {"B": {"count": 3, "shortest_Å": 2.22, "mean_Å": 2.26}, "N": {"count": 1, "shortest_Å": 2.15, "mean_Å": 2.15}, "W": {"count": 8, "shortest_Å": 2.71, "mean_Å": 2.83}}, "charge_e": -0.29, "volume_Å³": 15.3, "moment_μB": 0.0}, "jump_Å": 2.32, "neighbours_left_behind": 6, "other_atoms_that_moved_over_1_Å": [], "band": [[0.0, 0.0], [0.0, 0.12], [0.6, 0.49], [1.3], [1.8, 0.34], [2.1, -0.02], [2.3, -0.11]], "moved_with_spin": false, "rise_in_the_cell's_pressure_from_start_to_top_GPa": -0.56, "estimated_change_at_a_relaxed_volume_eV": {"barrier": -0.03}}}, {"hop": 2, "cell": 2, "between_sites_of": "W", "barrier_eV": {"r²SCAN": 0.48, "PBEsol": 0.37, "RPBE": 0.41}, "end_over_start_eV": {"r²SCAN": -0.55, "PBEsol": -0.62, "RPBE": -0.55}, "substitution_energy_eV": {"r²SCAN": 0.08, "PBEsol": 0.14, "RPBE": 0.08}, "binding_to_the_vacancy_eV": {"r²SCAN": -0.02, "PBEsol": -0.09, "RPBE": -0.01}, "activation_over_the_host's_own_atom_eV": {"r²SCAN": -0.68, "PBEsol": -0.55, "RPBE": -0.61}, "barrier_of_the_host's_own_atom_eV": {"r²SCAN": 1.18, "PBEsol": 1.02, "RPBE": 1.04}, "vacancy's_formation_energy_with_no_guest_eV": {"r²SCAN": 1.67, "PBEsol": 1.92, "RPBE": 1.61}, "log10_of_the_hop's_rate_per_s": {"100 °C": {"r²SCAN": 6.3, "PBEsol": 7.9, "RPBE": 7.3, "spread": 1.6}, "400 °C": {"r²SCAN": 9.5, "PBEsol": 10.4, "RPBE": 10.1, "spread": 0.9}}, "in_r²SCAN": {"with_no_vacancy": {"distance_from_the_site_Å": 0.2, "neighbours": {"B": {"count": 3, "shortest_Å": 2.3, "mean_Å": 2.5}, "N": {"count": 1, "shortest_Å": 2.18, "mean_Å": 2.18}, "W": {"count": 10, "shortest_Å": 2.56, "mean_Å": 2.86}}, "charge_e": -0.38, "volume_Å³": 14.6, "moment_μB": 0.0}, "at_the_start": {"neighbours": {"B": {"count": 2, "shortest_Å": 2.24, "mean_Å": 2.36}, "N": {"count": 1, "shortest_Å": 2.13, "mean_Å": 2.13}, "W": {"count": 9, "shortest_Å": 2.57, "mean_Å": 2.87}}, "charge_e": -0.31, "volume_Å³": 15.6, "moment_μB": 0.0, "atoms_near": "N 1.79 -0.68 -0.92; B -2.16 -0.46 0.39; B -0.45 2.38 0.51; W 0.65 2.03 -1.44; W -1.25 0.87 2.16; W -1.59 0.17 -2.16; W 0.58 -1.78 -2.01; B 0.13 -2.76 0.45; W -1.67 -2.31 -0.77; W -1.27 -1.84 1.99; W 3.06 0.35 0.24; W 1.43 2.12 1.74; W -2.56 1.75 -0.19; B 0.68 0.67 3.11; W 2.58 -2.49 -0.26"}, "at_the_top": {"neighbours": {"B": {"count": 2, "shortest_Å": 2.29, "mean_Å": 2.34}, "N": {"count": 1, "shortest_Å": 2.11, "mean_Å": 2.11}, "W": {"count": 8, "shortest_Å": 2.64, "mean_Å": 2.96}}, "charge_e": -0.22, "volume_Å³": 17.1, "moment_μB": 0.0, "atoms_near": "N 1.06 -0.03 -1.83; B -0.60 -2.17 -0.45; B -0.04 1.11 2.12; W 2.40 0.90 -0.62; W -2.12 -1.24 1.09; W -2.01 1.42 1.18; W 1.78 -1.93 -1.16; W 0.65 2.70 0.84; B -2.98 0.12 -0.51; W -0.20 -1.15 -2.84; B -1.24 3.01 -0.39; W -0.18 2.49 -2.25; W -2.44 -1.75 -1.66; W 2.83 -1.57 1.38; N 2.43 -0.15 2.63"}, "moving_most_across_the_top": "the guest", "at_the_end": {"neighbours": {"B": {"count": 1, "shortest_Å": 2.11, "mean_Å": 2.11}, "N": {"count": 1, "shortest_Å": 2.33, "mean_Å": 2.33}, "W": {"count": 10, "shortest_Å": 2.63, "mean_Å": 3.0}}, "charge_e": -0.37, "volume_Å³": 17.6, "moment_μB": 0.0}, "jump_Å": 2.69, "neighbours_left_behind": 8, "other_atoms_that_moved_over_1_Å": [], "band": [[0.0, 0.0], [0.4, 0.08], [0.8, 0.39], [1.3, 0.52], [1.7, 0.26], [2.1, -0.2], [2.5, -0.57], [2.7, -0.65]], "moved_with_spin": false, "rise_in_the_cell's_pressure_from_start_to_top_GPa": -0.66, "estimated_change_at_a_relaxed_volume_eV": {"barrier": -0.03}}}, {"hop": 3, "cell": 3, "between_sites_of": "W", "barrier_eV": {"r²SCAN": 0.44, "PBEsol": 0.31, "RPBE": 0.31}, "end_over_start_eV": {"r²SCAN": -0.62, "PBEsol": -0.71, "RPBE": -0.7}, "substitution_energy_eV": {"r²SCAN": 0.08, "PBEsol": 0.17, "RPBE": 0.07}, "binding_to_the_vacancy_eV": {"r²SCAN": 0.38, "PBEsol": 0.31, "RPBE": 0.39}, "activation_over_the_host's_own_atom_eV": {"r²SCAN": -0.72, "PBEsol": -0.74, "RPBE": -0.72}, "barrier_of_the_host's_own_atom_eV": {"r²SCAN": 0.77, "PBEsol": 0.74, "RPBE": 0.65}, "vacancy's_formation_energy_with_no_guest_eV": {"r²SCAN": 1.85, "PBEsol": 2.05, "RPBE": 1.83}, "log10_of_the_hop's_rate_per_s": {"100 °C": {"r²SCAN": 7.0, "PBEsol": 8.7, "RPBE": 8.7, "spread": 1.7}, "400 °C": {"r²SCAN": 9.9, "PBEsol": 10.8, "RPBE": 10.8, "spread": 0.9}}, "in_r²SCAN": {"with_no_vacancy": {"distance_from_the_site_Å": 0.3, "neighbours": {"N": {"count": 2, "shortest_Å": 2.24, "mean_Å": 2.27}, "W": {"count": 11, "shortest_Å": 2.57, "mean_Å": 2.93}}, "charge_e": -0.4, "volume_Å³": 15.9, "moment_μB": 0.0}, "at_the_start": {"neighbours": {"N": {"count": 1, "shortest_Å": 2.19, "mean_Å": 2.19}, "W": {"count": 10, "shortest_Å": 2.59, "mean_Å": 2.94}}, "charge_e": -0.46, "volume_Å³": 17.7, "moment_μB": 0.0, "atoms_near": "N -0.58 1.80 -1.10; W -0.16 -2.57 -0.26; N 1.74 0.82 -1.97; W -0.15 -1.55 2.30; W 0.73 2.59 0.69; W 2.21 -1.70 0.51; W -0.34 1.05 2.64; W -1.94 2.10 0.35; W 2.83 0.90 -0.18; W -2.01 0.70 -2.21; B 1.49 -2.12 -1.73; W 0.72 -0.59 -3.11; W -2.59 -1.86 -1.16; N 3.11 -0.17 1.68"}, "at_the_top": {"neighbours": {"N": {"count": 1, "shortest_Å": 2.26, "mean_Å": 2.26}, "W": {"count": 9, "shortest_Å": 2.57, "mean_Å": 2.9}}, "charge_e": -0.49, "volume_Å³": 18.1, "moment_μB": 0.0, "atoms_near": "N 0.30 1.84 -1.27; W 0.74 -2.41 -0.50; W -1.14 2.39 0.09; W 0.78 -1.42 2.14; W 0.51 1.20 2.47; W -1.08 0.82 -2.51; W -1.76 -1.81 -1.37; W 1.53 2.62 0.41; W -3.08 0.54 -0.42; W -2.19 1.43 2.30; B -3.08 -1.60 0.46; W 3.11 -1.60 0.30; N 2.64 0.90 -2.16"}, "moving_most_across_the_top": "the guest", "at_the_end": {"neighbours": {"B": {"count": 1, "shortest_Å": 2.4, "mean_Å": 2.4}, "W": {"count": 10, "shortest_Å": 2.61, "mean_Å": 2.8}}, "charge_e": -0.75, "volume_Å³": 17.1, "moment_μB": 0.0}, "jump_Å": 2.1, "neighbours_left_behind": 5, "other_atoms_that_moved_over_1_Å": [], "band": [[0.0, 0.0], [0.3, 0.11], [0.6, 0.37], [0.9, 0.46], [1.2, 0.33], [1.6, -0.19], [1.9, -0.49], [2.1, -0.63]], "moved_with_spin": false, "rise_in_the_cell's_pressure_from_start_to_top_GPa": -0.03, "estimated_change_at_a_relaxed_volume_eV": {"barrier": 0.0}}}, {"hop": 4, "cell": 3, "between_sites_of": "W", "barrier_eV": {"r²SCAN": 0.84, "PBEsol": 0.77, "RPBE": 0.73}, "end_over_start_eV": {"r²SCAN": -0.44, "PBEsol": -0.45, "RPBE": -0.35}, "substitution_energy_eV": {"r²SCAN": -0.79, "PBEsol": -0.81, "RPBE": -0.71}, "binding_to_the_vacancy_eV": {"r²SCAN": -0.21, "PBEsol": -0.26, "RPBE": -0.18}, "activation_over_the_host's_own_atom_eV": {"r²SCAN": 0.47, "PBEsol": 0.53, "RPBE": 0.36}, "barrier_of_the_host's_own_atom_eV": {"r²SCAN": 0.58, "PBEsol": 0.49, "RPBE": 0.55}, "vacancy's_formation_energy_with_no_guest_eV": {"r²SCAN": 2.36, "PBEsol": 2.52, "RPBE": 2.25}, "log10_of_the_hop's_rate_per_s": {"100 °C": {"r²SCAN": 1.6, "PBEsol": 2.6, "RPBE": 3.0, "spread": 1.4}, "400 °C": {"r²SCAN": 6.9, "PBEsol": 7.4, "RPBE": 7.6, "spread": 0.7}}, "in_r²SCAN": {"with_no_vacancy": {"distance_from_the_site_Å": 0.1, "neighbours": {"B": {"count": 4, "shortest_Å": 2.1, "mean_Å": 2.16}, "W": {"count": 9, "shortest_Å": 2.67, "mean_Å": 2.92}}, "charge_e": -0.63, "volume_Å³": 14.8, "moment_μB": 0.0}, "at_the_start": {"neighbours": {"B": {"count": 4, "shortest_Å": 2.12, "mean_Å": 2.15}, "W": {"count": 8, "shortest_Å": 2.66, "mean_Å": 2.92}}, "charge_e": -0.66, "volume_Å³": 15.7, "moment_μB": 0.0, "atoms_near": "B -0.02 -2.07 0.46; B 1.85 0.28 1.01; B -1.88 0.11 -1.02; B -0.15 0.98 1.96; W 0.34 -0.65 -2.55; W -1.87 -0.98 1.65; W 2.20 -1.63 -0.35; W 2.06 1.51 -1.23; W -1.72 -2.27 -0.91; W -1.00 2.80 0.60; W 0.84 -1.43 2.54; W 1.75 2.62 1.22; B 0.73 3.37 -0.58; B 1.03 -3.23 1.09; B 2.94 -0.81 1.87"}, "at_the_top": {"neighbours": {"B": {"count": 3, "shortest_Å": 2.11, "mean_Å": 2.28}, "W": {"count": 7, "shortest_Å": 2.6, "mean_Å": 2.85}}, "charge_e": -0.45, "volume_Å³": 16.5, "moment_μB": 0.0, "atoms_near": "B -1.53 -1.37 -0.47; B 0.92 2.02 0.11; B 0.41 -0.34 2.45; W 2.54 0.12 -0.56; W -1.06 2.00 1.29; W -1.19 -1.80 1.68; W 0.58 -2.09 -1.75; B 2.05 -1.04 1.60; W -2.92 0.55 -0.42; W 2.03 1.37 1.83; W -0.60 2.84 -1.18; N -2.66 0.81 1.58; B 0.27 -3.34 0.94"}, "moving_most_across_the_top": "the guest", "at_the_end": {"neighbours": {"B": {"count": 2, "shortest_Å": 2.13, "mean_Å": 2.19}, "W": {"count": 9, "shortest_Å": 2.63, "mean_Å": 2.83}}, "charge_e": -0.69, "volume_Å³": 16.6, "moment_μB": 0.0}, "jump_Å": 2.45, "neighbours_left_behind": 8, "other_atoms_that_moved_over_1_Å": [], "band": [[0.0, 0.0], [0.1, 0.17], [0.8, 0.55], [1.1, 0.59], [1.5, 0.81], [2.1, 0.23], [2.4, -0.36], [2.5, -0.39], [2.5, -0.42]], "moved_with_spin": false, "rise_in_the_cell's_pressure_from_start_to_top_GPa": -0.14, "estimated_change_at_a_relaxed_volume_eV": {"barrier": -0.01}}}], "run_times": ["r²SCAN relaxations and elastic bands in our DFT code, for a hop into a vacancy, 4 runs (109 atoms): 33 to 39 s each on one H200.", "searches for lower electronic states, and single points in r²SCAN, PBEsol and RPBE, in our DFT code, 11 runs (109 to 110 atoms): 34 to 104 s each on one H200.", "a search for paths on the learned potential PET-MAD-S 1.6, 4 runs (109 atoms): 551 to 813 s each on 4 vCPUs (AMD EPYC, Intel Xeon).", "r²SCAN relaxations and elastic bands in our DFT code, for a hop into a vacancy, 4 runs (109 atoms): 439 to 613 s each on 16 vCPUs (AMD EPYC).", "r²SCAN relaxations in our DFT code, of a guest on the host's site, 4 runs (110 atoms): 151 to 229 s each on 8 vCPUs (AMD EPYC).", "searches for lower electronic states, and single points in r²SCAN, PBEsol and RPBE, in our DFT code, 4 runs (110 atoms): 871 to 1,169 s each on 16 vCPUs (AMD EPYC).", "r²SCAN relaxation of an element's crystal in our DFT code, 2 runs (1 atoms): 9 s each on 8 vCPUs (AMD EPYC).", "PBEsol relaxation of an element's crystal in our DFT code, 2 runs (1 atoms): 7 s each on 8 vCPUs (AMD EPYC).", "RPBE relaxation of an element's crystal in our DFT code, 2 runs (1 atoms): 8 to 9 s each on 8 vCPUs (AMD EPYC)."]}